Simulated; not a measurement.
{"formula": "TaAs2", "space_group": "C2/m", "property": "optical response and colour of a metal", "method": {"name": "r²SCAN", "program": "dft", "known_error": "In our tests on 21 metals, its reflectance near 633 nm missed the measured one by 4 percentage points in the median, but by 19 to 28 in copper, TiN and AuAl₂, and in an earlier test by 38 in VN."}, "notes": ["The spectrum is that of independent particles, without local fields or spin–orbit coupling. The free electrons' damping isn't calculated, but taken as 0.1 eV. The transitions between bands are smeared by 0.1 eV, and their lifetimes, which would smooth peaks and dips, are left out.", "A reflectance is a flat surface's at normal incidence, and the colour is that of its mirror reflection in daylight. They and ε are means over polarisations. The film is free-standing and has that mean ε, and the sunlight is AM1.5G. The sphere is far smaller than the wavelength, and a value for a range is a mean over photon energy."], "values": {"unscreened_plasma_energy_of_free_electrons_eV": null, "polarisation_of_plasmon_and_onset": "none, as they are those of the mean ε", "lowest_plasmon_eV": null, "interband_onset_eV": null, "reflectance_percent": {"450 nm": 48, "550 nm": 48, "633 nm": 46, "650 nm": 46}, "permittivity_at_633_nm": {"ε1": 19, "ε2": 15}, "interband_ε2": {"0.5 eV": 17, "0.75 eV": 15, "1 eV": 15, "1.25 eV": 13, "1.5 eV": 13, "2 eV": 15, "3 eV": 19, "5 eV": 18}, "colour_CIELAB": {"L*": 75, "a*": -1, "b*": 0, "C*": 1}, "sunlight_absorbed_by_an_opaque_piece_percent": 53, "daylight_through_a_10_nm_film_percent": 22, "width_of_hyperbolic_range_eV": 0.0, "absorption_of_a_small_sphere_in_water_um2_per_um3": {"400 to 700 nm": 6.9, "700 to 1350 nm": 2.8}, "mean_interband_ε2_from_800_to_2500_nm": 15}, "structure": {"cell": {"a": 9.365, "b": 3.417, "c": 7.799, "beta": 119.77}, "sites": [["Ta", "4i", 0.1574, 0, 0.1962], ["As", "4i", 0.1398, 0, 0.5279], ["As", "4i", 0.4054, 0, 0.1057]], "relaxed_in": "r²SCAN", "starting_structure": "a calculated one from the Materials Project"}, "ground_state": {"method": "r²SCAN", "program": "dft", "energy_above_hull_meV_per_atom": 0, "magnetic_order": "none"}, "notes_on_the_results": {"notes": ["In this method it is a semimetal, whose few free carriers depend on how the Fermi level is smeared. Their plasma energy comes out about 1.2 eV (1.4 perpendicular to the ab plane, 1.3 along b and 1.0 along a), which is too rough to count as a value, and the plasmon gets none either.", "Up to 8 eV, the mean ε₂ of the transitions between bands has local peaks of 22 at 3.2 eV and 21 at 4.2 eV. It is already over 1 at 0.3 eV, the lowest energy that is looked at, so no onset is given.", "At 633 nm, depending on the polarisation, the reflectance runs from 44 to 49%, a contrast of 5 points.", "The absorption of a small sphere of it in water has no strong, clear peak between 0.5 and 5 eV, but rises to 29 μm² per μm³ by 5 eV. The sphere's plasmon needs ε₁ near −3.5 and a small ε₂.", "From 4.28 eV to 5.13 eV, ε₁ is negative for one polarisation and positive for another. But to count as hyperbolic it has to be larger in size than ε₂ in both, and no such range is 0.05 eV wide. Within that stretch it comes nearest at 4.72 eV, where ε is −3.1 + 18i at 40° from a and 3.7 + 17i along b."]}, "run_times": {"this_property": ["r²SCAN single point with independent-particle optics (6 atoms, 675 k-points, 43 empty bands): 17 min on 4 vCPUs (AMD EPYC)."]}}